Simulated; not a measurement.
{"formula": "InNb4O5F", "space_group": "P4/mmm", "property": "band gap", "method": {"name": "HSE06, without phonons or spin–orbit coupling, but for the values that name the coupling", "program": "dft", "known_error": "In our tests HSE06 closed several narrow gaps, of up to 0.3 eV, and an optical one of 0.75 eV. A zero can also be false where the real crystal has a lower symmetry."}, "notes": ["The calculation keeps the crystal's symmetry, so it could miss a gap that needs orbitals or charges to order, or atoms to pair."], "values": {"band_gap_eV": 0.0, "band_gap_with_spin_orbit_eV": 0.0}, "structure": {"cell": {"a": 4.168, "c": 8.497}, "sites": [["In", "1a", 0, 0, 0], ["Nb", "2e", 0, 0.5, 0.5], ["Nb", "2h", 0.5, 0.5, 0.2632], ["O", "1b", 0, 0, 0.5], ["O", "4i", 0, 0.5, 0.2534], ["F", "1c", 0.5, 0.5, 0]], "relaxed_in": "r²SCAN", "starting_structure": "a calculated one, made by putting other elements into a structure from the Materials Project or the Crystallography Open Database and relaxing it with the learned potential PET-OMat"}, "ground_state": {"method": "r²SCAN", "program": "dft", "energy_above_hull_meV_per_atom": 74, "band_gap_eV": 0.0, "magnetic_order": "none"}, "notes_on_the_results": {"notes": ["When HSE06 is made self-consistent with spin–orbit coupling, there is still no gap."]}, "run_times": {"this_property": ["HSE06 single point with band energies (11 atoms, 128 k-points, bands at 2 k-points): 30 s on 16 vCPUs (AMD EPYC).", "HSE06 single point (11 atoms, 128 k-points): 18 s on 16 vCPUs (AMD EPYC).", "r²SCAN+SOC single point with band energies (11 atoms, 192 k-points, with a search for the band edges over many further k-points): 12 s on 16 vCPUs (AMD EPYC).", "HSE06+SOC single point (11 atoms, 128 k-points): 4.5 min on 16 vCPUs (AMD EPYC).", "Together these used 88 vCPU-minutes."]}}